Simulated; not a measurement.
{"formula": "La5RhSe4", "space_group": "I4/mmm", "property": "orbital make-up of the electronic states", "method": {"name": "r²SCAN+rVV10, with Löwdin's projections of the states", "program": "our DFT code", "known_error": "In our tests on 61 crystals, our DFT code and VASP agreed within 0.05 eV on a centre and 1 point on a share nine times in ten, but another choice of orbitals often changes a share by 10 to 60% of itself, and typically moves a centre by 0.1 eV, or by 0.3 for an early metal's d and 0.7 for a metal's p."}, "notes": ["Our DFT code projects the states on free atoms' orbitals, made orthogonal by Löwdin's method, and our own script averages over energy, so counts and shares are approximate.", "A shell's centre is the mean energy of the middle 80% of its filled states, over all its element's atoms, and its marks are the means around their 10% and 90% points. Its count includes its share of the bonds, so a formally empty shell has one too.", "Energies are from the Fermi level, and states are counted down to −12 eV, or −17 for La 5d and Se 4p. A shell may have gaps between its marks, so its centre is a mean and needn't be a level. Weight in a distant band can pull a mark far out, and the centre too.", "Densities of states are of both spins, and are converged to about 5%, except beside narrow peaks and in dips. Those at the Fermi level are averaged over about 0.1 eV, so beside a steep edge they take in its tail.", "The rest of the states lies in shells that aren't named, such as most elements' outer s, or in no orbital, as between the atoms. Most metals' empty p shells aren't projected on, so their neighbours' counts and shares take in part of that weight.", "The d shell of La is wide enough to take in part of the neighbours' states, so its weight in the filled states and at the Fermi level can be too high.", "The f shell of La is empty in the free atom, so its count is mixed in from other states, and its weight in the filled states and at the Fermi level depends much on the projection.", "These states are calculated without spin–orbit coupling, which would split Se 4p."], "structure": {"cell": {"a": 4.301, "c": 30.102}, "sites": [["La", "2a", 0, 0, 0], ["La", "4e", 0, 0, 0.2033], ["La", "4e", 0, 0, 0.4078], ["Rh", "2b", 0, 0, 0.5], ["Se", "4e", 0, 0, 0.1018], ["Se", "4e", 0, 0, 0.305]], "relaxed_in": "r²SCAN+rVV10", "starting_structure": "a calculated one from the Alexandria database"}, "values": {"filled_shells": {"La 5d": {"electrons_per_atom": 2.0, "centre_eV": -3.03, "lower_mark_eV": null, "upper_mark_eV": -0.3}, "La 4f": {"electrons_per_atom": 0.2, "centre_eV": -2.37, "lower_mark_eV": -4.4, "upper_mark_eV": -0.2}, "Rh 4d": {"electrons_per_atom": 8.3, "centre_eV": -2.56, "lower_mark_eV": -3.1, "upper_mark_eV": -1.9}, "Se 4p": {"electrons_per_atom": 4.5, "centre_eV": -4.32, "lower_mark_eV": -5.2, "upper_mark_eV": -3.5}}, "states_at_the_fermi_level_per_eV_per_atom": 0.61, "mean_states_per_eV_per_atom_in_ranges_from_the_fermi_level": {"−1.5 to 0 eV": 0.32, "−0.3 to 0 eV": 0.52, "0 to 0.3 eV": 0.62, "0 to 1.5 eV": 1.05}, "shares_at_the_fermi_level_percent": {"La 5d": 71, "La 4f": 10, "Se 4p": 4, "Rh 4d": 4, "the rest": 11}, "states_at_the_fermi_level_per_eV_per_atom_of_its_element": {"La 5d": 0.87, "La 4f": 0.13, "Rh 4d": 0.21, "Se 4p": 0.055}}, "ground_state": {"method": "r²SCAN+rVV10", "program": "our DFT code", "energy_above_hull_meV_per_atom": 31, "magnetic_order": "none"}, "notes_on_the_results": {"notes": ["Part of La 5d lies far down, among the s bands, which pull its lower mark down to −8.0 eV, so that isn't given as a value.", "Within 1.5 eV of the Fermi level the density of states, per eV and atom and averaged over about 0.1 eV, is highest (3.41) at the upper end of that range. Within 1.5 eV of the Fermi level it is lowest (0.15) at −1.10 eV."]}, "run_times": {"this_property": ["Our DFT code, r²SCAN+rVV10 single point with density of states (10 atoms, 8×8×8 k-mesh, 16×16×16 k-mesh for the density of states): 57 s on 16 vCPUs (AMD EPYC)."]}}